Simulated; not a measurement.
{"formula": "V(SH)S", "space_group": "P2_1/m", "property": "one free layer's structure and bands, and the energy to peel it off the crystal", "method": {"name": "r²SCAN+rVV10, with HSE06 for the gap that is marked so", "program": "dft", "known_error": "Layers with moments or a Hubbard U are all but untested against measurement, and in our tests of r²SCAN+rVV10 on others its exfoliation energies lay within the wide scatter of measurements for three crystals and 35% under the one measurement for a fourth, the gaps of 11 monolayers were on average a fifth narrower than tunnelling spectra give on a substrate (which itself narrows them), and the ionisation energies of three dichalcogenides were within 0.15 eV of the usual values on a substrate, so that with the narrow gaps their affinities came out 0.4 to 0.6 eV too large, while wide-gap BN's ionisation energy was 1.5 eV too small. Those tests were all without HSE06."}, "notes": ["The layers touch through hydrogen atoms and may be held by hydrogen bonds, which hold none of the crystals in our tests.", "X lies along the layer's a, and Y along its b.", "The layer's values leave out spin–orbit coupling.", "The free layer keeps the order of spins that it has within the crystal, though the crystal as a whole is antiferromagnetic, and no other was tried.", "The shortest contact between the crystal's layers is H–S.", "The layer was relaxed with about 14 Å of vacuum between its images, keeping its symmetry, and wasn't tested for distortions or unstable vibrations. Its cell is converged to about 0.3% by its stress, with any steps made between relaxations in fixed cells.", "The space group and the ground state are the bulk crystal's, as are the sizes of the errors in the later notes, though their warnings about the method hold for the layer too.", "The remaining notes are on the crystal's structure and ground state.", "Without a U, the gap in r²SCAN+rVV10 of a compound with moments on an open d shell can be several times too narrow.", "r²SCAN+rVV10 can choose the wrong magnetic order, or give one to a crystal that really has none."], "caution": "Some of these results are doubtful; see the notes after them.", "values": {"exfoliation_energy_meV_per_Å2": 21.2, "exfoliation_energy_meV_per_atom": 56, "exfoliation_energy_from_a_better_stacking_meV_per_Å2": 22.7, "layer_band_gap_eV": 0.84, "layer_gap_is_direct": null, "layer_least_direct_gap_within_one_spin_eV": 0.87, "layer_least_direct_gap_at": "a point 0.4 of the way from Γ to X", "layer_band_gap_hse06_eV": 1.75, "layer_ionisation_energy_eV": 4.65, "layer_electron_affinity_eV": 3.81, "layer_magnetic_order": "ferromagnetic", "layer_net_moment_μB_per_formula_unit": 2.0, "layer_thickness_between_outermost_nuclei_Å": 4.94, "layer_strain_when_freed_percent": {"least": 0.1, "greatest": 0.5}, "layer_spacing_in_the_crystal_Å": 6.29, "shortest_contact_between_layers_Å": 2.31}, "structure": {"free_layer": {"layer_group_in_its_standard_setting": "p2_1/m11", "cell": {"a": 3.567, "b": 5.993, "gamma": 90.0}, "columns": ["element", "x", "y", "height_Å", "moment_within_its_sphere_μB"], "atoms": [["V", 0.25, 0.7989, -0.036, 1.7], ["V", 0.75, 0.2011, 0.036, 1.7], ["H", 0.25, 0.4021, -2.47, 0.01], ["H", 0.75, 0.5979, 2.47, 0.01], ["S", 0.75, 0.9167, -1.482, -0.09], ["S", 0.25, 0.4155, -1.128, -0.01], ["S", 0.75, 0.5845, 1.128, -0.01], ["S", 0.25, 0.0833, 1.482, -0.09]], "relaxed_in": "r²SCAN+rVV10"}, "bulk_crystal": {"cell": {"a": 5.965, "b": 3.564, "c": 6.568, "beta": 106.8}, "sites": [["V", "2e", 0.2061, 0.25, 0.005], ["H", "2e", 0.7241, 0.25, 0.3976], ["S", "2e", 0.6429, 0.25, 0.1808], ["S", "2e", 0.8408, 0.25, 0.765]], "relaxed_in": "r²SCAN+rVV10", "starting_structure": "a calculated one from the Alexandria database"}}, "ground_state": {"method": "r²SCAN+rVV10", "program": "dft", "energy_above_hull_meV_per_atom": 19, "magnetic_order": "antiferromagnetic", "kind_of_order_is_decided_in_this_method": false}, "notes_on_the_results": {"notes": ["By an estimate from runs of rigid layers, whose atoms were then relaxed, the crystal would gain 1.5 meV/Å² by sliding its layers to another stacking.", "The layer's gap comes out indirect, with its valence top at a point 0.4 of the way from Γ to X and its conduction bottom at Γ, but by under 0.1 eV, too little for the method to settle.", "In HSE06, by the DFT code, at the same positions and without spin–orbit coupling, the layer's gap is 1.75 eV. The crystal's gap in HSE06 is 1.68 eV."]}, "run_times": {"this_property": ["r²SCAN+rVV10 single point, 8 runs (16 atoms, 162 k-points, spin-polarised): 8 to 32 s each on 16 vCPUs (Intel Xeon), summing to 2.7 min.", "r²SCAN+rVV10 single point, 2 runs (8 atoms, 54 k-points, spin-polarised, cell with vacuum): 21 to 22 s each on 4 vCPUs (Intel Xeon).", "r²SCAN+rVV10 relaxation in a fixed cell, 8 runs (spin-polarised): from 10 s (8 atoms, 54 k-points, cell with vacuum, 6 steps) to 87 s (16 atoms, 162 k-points, 7 steps) on 16 vCPUs (Intel Xeon), summing to 5.1 min.", "r²SCAN+rVV10 single point with band energies, 2 runs (8 atoms, 54 k-points, spin-polarised, cell with vacuum): 11 s (bands at 28 k-points) and 12 s (bands at 101 k-points) on 16 vCPUs (Intel Xeon).", "HSE06 single point with band energies, 2 runs (spin-polarised): 32 s (8 atoms, 18 k-points, bands at 8 k-points, cell with vacuum) and 34 s (16 atoms, 30 k-points, bands at 7 k-points) on 16 vCPUs (Intel Xeon).", "Together these used 2.5 vCPU-hours."]}}